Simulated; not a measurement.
{"formula": "Ba2SiSe4", "space_group": "P2_1/c", "property": "Bader charges", "method": {"name": "r²SCAN+rVV10, with Bader's analysis of the density", "program": "our DFT code", "known_error": "In our tests on over 100 crystals, our DFT code's and VASP's mean charges of an element differed by 0.01 e in the median, and by about 0.3 e at most, in perchlorates, where our DFT code's match a calculation with all the electrons."}, "notes": ["A Bader charge is not an oxidation state: in a salt it's usually smaller, and in an alloy it also counts how the atoms share the space.", "Our own script averages the atoms' charges, and gives any maximum of the density on a bond between two like atoms of a non-metal or metalloid to those atoms.", "The remaining notes are on the crystal's structure and ground state.", "The gap in r²SCAN+rVV10 is typically 20 to 30% too narrow, by our tests."], "caution": "The crystal's structure or ground state is in some doubt; see the notes after the results.", "structure": {"cell": {"a": 8.462, "b": 8.95, "c": 12.228, "beta": 114.26}, "sites": [["Ba", "4e", 0.0381, 0.167, 0.3431], ["Ba", "4e", 0.4074, 0.1176, 0.1576], ["Si", "4e", 0.2999, 0.6888, 0.9936], ["Se", "4e", 0.093, 0.6342, 0.4606], ["Se", "4e", 0.2612, 0.0043, 0.6028], ["Se", "4e", 0.2716, 0.6153, 0.809], ["Se", "4e", 0.4366, 0.1981, 0.9017]], "relaxed_in": "r²SCAN+rVV10", "starting_structure": "a guess, made by putting other elements into another crystal's structure, and relaxing or resizing it with learned potentials"}, "values": {"mean_charges_e": {"Ba": 1.47, "Si": 2.22, "Se": -1.29}, "mean_basin_volumes_Å3": {"Ba": 28.0, "Si": 8.3, "Se": 36.7}}, "ground_state": {"method": "r²SCAN+rVV10", "program": "our DFT code", "energy_above_hull_meV_per_atom": 25, "magnetic_order": "none"}, "notes_on_the_results": {"notes": ["The remaining notes are on the crystal's structure and ground state.", "The crystal lies 25 meV per atom above another structure of this formula, one from the Materials Project in space group P2_1/m."]}, "run_times": {"this_property": ["Our DFT code, r²SCAN+rVV10 single point with Bader charges (28 atoms, 54 k-points): 26 s on 16 vCPUs (AMD EPYC)."]}}